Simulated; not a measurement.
{"property": "binding of a point defect to a dislocation", "host": "ZnSe", "host_structure": "zinc-blende", "dislocation": "30° Shockley partial", "burgers_vector": "1/6⟨112⟩, 2.31 Å long", "line": "⟨110⟩", "glide_plane": "{111}", "core": "Zn core", "form": "glide set, unreconstructed", "defect": "Cl in place of Se", "series": ["Substitutes for Se, and its vacancy, at the 30° Shockley partial (Zn core) in ZnSe, by defect", "Cl in place of Se at the dislocations of ZnSe, by dislocation"], "definition": "The defect's energy in the perfect crystal less that at its best place found at the core, each over the same cell without it, so that a positive value means attraction. The defect is defined by the atoms added and removed, and may take any shape. The main value has the Fermi level at the middle of each method's own gap, and on each side the charge that HSE06 makes stable there, among those found. The cores' own bands keep their filling.", "cell": "A periodic cell of 576 atoms, 16.0 Å long along the line, has two straight dislocations of opposite sign, joined by a ribbon of intrinsic stacking fault. Each lies 19 Å from the nearest other, and the cell was strained to cancel its mean stress, except along the line. The two cores are chemically unlike, and can carry opposite charges, which shifts each one's electrostatic potential. One dislocation takes the defect.", "method": "Plane-wave PAW DFT in our DFT code, at 0 K, with no vibrations or spin–orbit coupling. Every run has a cutoff of 330 eV (the middle of its fade, and below the program's default for many elements), with our DFT code's larger frozen core for Se, and Gaussian smearing of 0.01 eV. r²SCAN relaxed the structures, at its own lattice. The values in HSE06 and a dielectric-dependent r²SCAN hybrid (15.6% exact exchange, which is 1/ε∞ in r²SCAN) are single points on those. Each supercell's energy follows our DFT code's search for lower electronic states, magnetic ones included. The reference is a perfect supercell of 576 atoms with the same length along the line. Forces are under 0.02 eV/Å, at the k-point (¼, ¼, ¼). Charged cells have Kumagai and Oba's correction, with r²SCAN's static permittivity (a mean of 9.5), and the two cells are aligned by the potential at the atoms farthest from the cores. A charge counts only where our own test finds its carriers bound to the defect, and not spread through the cell or along a core. A carrier that only a hybrid's own relaxation would trap is missed.", "search": "At the core the learned potential PET-MAD made 57 relaxations, from unlike sites and from random leaps. At each charge of the main search another learned potential relaxed 37 starts. DFT relaxed 31 structures: the lowest of those and some sites picked for their strain or bonding, and at other charges its own lowest and some with a bond opened, and some for their likeness to the crystal's best. The perfect crystal was searched likewise, with 3 in DFT.", "known_errors": "This kind of calculation missed its small check against measurements. In Si, r²SCAN binds neutral O 44% and neutral B 90% more strongly than measured, and neutral Au 53% more weakly, though measurements average over sites. A weaker check of sites, mostly against images of nitride alloys, passed with 9 of 10: in eight cases in GaN, AlN and diamond (four from one experiment) r²SCAN puts the solute on the observed side of the core, as its size alone would, and in GaN it picks the dislocation that gathers more Al, but not the one that gathers more Mg. Binding energies in other hosts, and the charge levels, are unchecked. In 15 repeats, a cell with 1.8 times the atoms changed r²SCAN's binding by 0.025 eV (3%) on average, and by up to 0.08 eV (20%) for a charged dopant in GaAs. In 5, a longer line changed it by 0.016 eV (1%) on average. In 29 random cases, two searches from different seeds, one twice as wide and neither with exchanges of atoms, gave main values within 0.05 eV in 25. For a vacancy and an interstitial in SiC they differed by 0.6 and 0.7 eV (19 and 66%). In 6 cases the energy at some charge differed by over 0.1 eV, so the other charges and the levels are less sure. On 67 bindings in 14 semiconductors, r²SCAN in VASP differed by 0.024 eV (2%) on average, and at most by 0.18 eV (43%), for Cu in InP. That leaves out five in which VASP ended in another spin state, and those in which it gave no value. In 58 tests of r²SCAN, PBEsol and RPBE on small cells, these settings gave forces within 0.5% of those at 600 eV with the default cores.", "doubts": ["A charged defect's binding here includes the electrostatic potential of a charged line, which depends on the distance to the other core, and in a real crystal on its screening.", "Some of these results are doubtful; see the notes after them."], "charge": {"at_the_core": 1, "in_the_perfect_crystal": 1}, "binding_energy_eV": {"r²SCAN": -0.22, "HSE06": -0.24, "dielectric-dependent r²SCAN hybrid": -0.23}, "agreement": "All find repulsion. They span 0.02 eV, or 9% of their mean size.", "by_charge": {"+1": {"r²SCAN at the core": "4 Zn at 2.43–3.00 Å, 0.0 μB", "r²SCAN in the perfect crystal": "4 Zn at 2.63–2.64 Å, 0.0 μB", "binding_eV": {"r²SCAN": -0.22, "HSE06": -0.24}}, "0": {"r²SCAN at the core": "4 Zn at 2.51–2.74 Å, 1.0 μB", "r²SCAN in the perfect crystal": "leaves electrons in a band"}, "−1": {"r²SCAN at the core": "4 Zn at 2.47–2.72 Å, 0.0 μB", "r²SCAN in the perfect crystal": "leaves electrons in a band"}, "−2": {"r²SCAN at the core": "3 Zn at 2.42–2.57 Å, 1.0 μB, but not stable while the clean core is neutral, so the core itself may hold these carriers", "r²SCAN in the perfect crystal": "not calculated"}, "−3": {"r²SCAN at the core": "3 Zn at 2.39–2.62 Å, 0.0 μB, but not stable while the clean core is neutral, so the core itself may hold these carriers", "r²SCAN in the perfect crystal": "not calculated"}}, "charge_levels": {"about": "Transitions between the charges that count, in eV above the perfect crystal's valence edge, so with no shallow, hydrogen-like ones. HSE06 has only the charges that r²SCAN makes stable, or nearly so, in or near its gap, at the core or in the crystal. The core's are given only within the window in which the clean core stays neutral, as judged by the clean array's bands and by opening or forming a bond to trap two carriers, with like trials of one.", "r²SCAN": {"crystal's_gap": 1.88, "in_the_perfect_crystal": "none found", "window": [0.57, 1.56], "at_the_core": {"+1/−1": 1.11}, "binding_eV_with_the_Fermi_level_at_the_window's_ends": [-0.22, 0.68]}, "HSE06": {"crystal's_gap": 2.42, "in_the_perfect_crystal": "none found", "window": [0.62, 2.0], "at_the_core": {"+1/−1": 1.54}, "binding_eV_with_the_Fermi_level_at_the_window's_ends": [-0.24, 0.69]}}, "by_place": {"about": "r²SCAN's binding at each unlike place that it relaxed, with the charge +1 there and in the perfect crystal.", "columns": ["x from the core's middle (Å)", "y", "the clean site's volume (% over the crystal's)", "nearest atoms", "binding (eV)"], "rows": [[-9.3, 8.9, 0.0, "4 Zn at 2.62–2.66 Å", 0.01, "between the dislocations"], [5.4, -1.0, 0.7, "4 Zn at 2.43–3.00 Å", -0.22], [-5.4, -1.0, 0.1, "3 Zn at 2.43–2.62 Å", -0.22], [2.9, -4.2, 0.2, "4 Zn at 2.54–2.91 Å", -0.27], [3.4, 2.3, 0.2, "4 Zn at 2.49–2.84 Å", -0.28], [-0.4, -4.2, 3.8, "3 Zn at 2.43–2.73 Å", -0.32], [0.0, 2.4, -1.7, "4 Zn at 2.35–2.91 Å", -0.44], [1.9, -1.0, 3.5, "3 Zn at 2.30–2.73 Å", -0.5]]}, "structures_in_r²SCAN": {"about": "Of the main states. Atoms are given in Å from the guest, with z along the line, and at the core y normal to {111}. The crystal's nearest neighbours are 2.45 Å apart. A Löwdin charge depends on its basis, and suits only a comparison of the two places.", "clean_core": {"period_ang": 4.01, "in_8.01_ang_of_line": {"rings_of_3_4_5_or_7_atoms": {}, "atoms_without_their_four_usual_neighbours": {"Zn bonded to 3 Se": 2}}, "shortest_and_longest_bonds_ang": {"Zn–Se": [2.36, 2.52]}, "least_and_greatest_bond_angle_deg": [94, 125]}, "at_the_core": {"ang_from_the_core's_middle": 5.5, "side": "away from the extra half-plane (stretched)", "clean_site's_Voronoi_volume_percent_over_the_crystal's": 0.7, "clean_site's_neighbours": {"Zn": 4}, "electron's_potential_energy_at_the_clean_site_over_the_far_atoms'_eV": -0.25, "nearest_atoms": "4 Zn at 2.43–3.00 Å", "ang_off_its_site": 0.12, "host_atoms_that_moved_over_0.3_bonds": 0, "Lowdin_charge_e": -0.65, "moment_added_to_the_cell_muB": 0.0, "charge_correction_eV": 0.08, "atoms": ["Cl 0.00 0.00 0.00", "Zn -2.24 0.93 0.10", "Zn 1.32 0.92 -2.06", "Zn -0.10 -2.63 -0.14", "Zn 1.44 1.02 2.42", "Se -3.38 0.04 -1.91", "Se 1.07 -3.22 1.88", "Se -1.98 3.32 0.42", "Se 0.05 0.02 -3.94", "Se -3.36 0.03 2.10", "Se 1.42 3.32 -1.70", "Se 3.54 0.02 -1.94", "Se 1.09 -3.26 -2.14", "Se -2.45 -3.24 -0.19", "Se 3.55 0.03 2.03", "Se 0.06 0.02 4.11", "Zn 0.32 4.19 0.30", "Se 1.44 3.41 2.32"]}, "in_the_perfect_crystal": {"nearest_atoms": "4 Zn at 2.63–2.64 Å", "ang_off_its_site": 0.0, "host_atoms_that_moved_over_0.3_bonds": 0, "Lowdin_charge_e": -0.65, "moment_added_to_the_cell_muB": 0.0, "charge_correction_eV": 0.08, "atoms": ["Cl 0.00 0.00 0.00", "Zn -1.24 0.87 2.15", "Zn -1.24 0.87 -2.15", "Zn 2.48 0.87 0.00", "Zn 0.00 -2.64 0.00", "Se -1.15 3.28 -1.99", "Se -1.15 3.28 1.99", "Se 2.30 3.28 0.00", "Se -3.47 -0.02 1.99", "Se -3.47 -0.02 -1.99", "Se 3.46 -0.01 2.01", "Se 3.46 -0.01 -2.02", "Se 0.02 -0.01 4.01", "Se 0.02 -0.01 -4.01", "Se 1.16 -3.26 -2.02", "Se 1.16 -3.26 2.02", "Se -2.33 -3.26 0.00"]}}, "notes_on_the_results": {"doubts": ["The defect is hardly bound or is repelled, so the value is only that of the best place tried, 6 Å from the core's middle, and would tend to zero farther out."]}, "run_times": ["r²SCAN relaxation of the host alone in the dipole's cell, with a search for lower electronic states, in our DFT code (576 atoms): 45 s on one H100.", "a search of a defect's sites and shapes, with the learned potential PET-MAD, 2 runs (576 atoms): 198 to 218 s each on 16 vCPUs (AMD EPYC).", "r²SCAN relaxation of the defect in the dipole's cell, with a search for lower electronic states, in our DFT code, 31 runs (576 atoms): 45 to 115 s each on one H100.", "relaxations with a learned potential, and not DFT, 8 runs (576 atoms): 4 to 29 s each on one shared H100.", "r²SCAN relaxation of the host after the guest has left, in the dipole's cell, with a search for lower electronic states, in our DFT code, 5 runs (576 atoms): 47 to 63 s each on one H100.", "HSE06 single point of the defect in the dipole's cell, with a search for lower electronic states, in our DFT code, 3 runs (576 atoms): 100 to 102 s each on one H100.", "HSE06 single point of the host alone in the dipole's cell, with a search for lower electronic states, in our DFT code (576 atoms): 102 s on one H100.", "r²SCAN relaxation of carriers that the clean core traps, in the dipole's cell, with a search for lower electronic states, in our DFT code, 6 runs (576 atoms): 46 to 294 s each on one H100.", "HSE06 single point of carriers that the clean core traps, in the dipole's cell, with a search for lower electronic states, in our DFT code (576 atoms): 100 s on one H100.", "dielectric-dependent r²SCAN hybrid single point of the defect in the dipole's cell, with a search for lower electronic states, in our DFT code (576 atoms): 138 s on one H100.", "dielectric-dependent r²SCAN hybrid single point of the host alone in the dipole's cell, with a search for lower electronic states, in our DFT code (576 atoms): 134 s on one H100.", "r²SCAN relaxation of the host alone in the perfect supercell, with a search for lower electronic states, in our DFT code (576 atoms): 46 s on one H100.", "r²SCAN relaxation of the defect in the perfect supercell, with a search for lower electronic states, in our DFT code, 3 runs (576 atoms): 44 to 52 s each on one H100.", "HSE06 single point of the defect in the perfect supercell, with a search for lower electronic states, in our DFT code (576 atoms): 100 s on one H100.", "HSE06 single point of the host alone in the perfect supercell, with a search for lower electronic states, in our DFT code (576 atoms): 96 s on one H100.", "dielectric-dependent r²SCAN hybrid single point of the defect in the perfect supercell, with a search for lower electronic states, in our DFT code (576 atoms): 134 s on one H100.", "dielectric-dependent r²SCAN hybrid single point of the host alone in the perfect supercell, with a search for lower electronic states, in our DFT code (576 atoms): 143 s on one H100."]}